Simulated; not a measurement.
{"formula": "V6Mo5Co", "space_group": "Immm", "property": "magnetic ground state among collinear orders", "method": {"name": "r²SCAN", "program": "dft", "known_error": "On metals of V to Ni other than oxides and halides in our tests, it told rightly whether a magnet has a net moment or is an antiferromagnet in 82 of 96, made strong magnets' net moments 14% too large on average, and gave moments to 13 of 22 that have no magnetic order. Its competing phases and elements may have used any of our builds. Put on one zero, their energies agreed within 0.13 meV per atom in nine of ten, but about one magnetic run in fifty ended in another state."}, "notes": ["The moments are spins alone, and a site's is that within a sphere whose radius is about 0.4 of its atom's shortest bond.", "A label such as V1 counts that element's sites, in the structure's order.", "The polarisation is averaged over about 0.1 eV.", "Moments that are too large can reverse the polarisation's sign, as they do in iron.", "r²SCAN puts the magnetic metals Cr, Fe and Co too low in energy beside many of their compounds, so one that has been made can seem unstable, most of all where that element is among its competing phases.", "In our tests r²SCAN made most magnetic metals' net moments too large, a few by over half. A weak moment can be several times too large, and even a large one may not be real."], "caution": "Some of these results are doubtful; see the notes after them.", "values": {"magnetic_order": "ferromagnetic", "kind_of_order_is_decided_in_this_method": true, "net_moment_μB_per_formula_unit": 0.45, "magnetisation_T": 0.031, "site_moments_μB": {"V1": -0.16, "V2": -0.12, "Mo1": 0.05, "Mo2": 0.05, "Mo3": 0.07, "Co": 1.21}, "spin_polarisation_at_fermi_level_percent": 3, "list_of_orders": [{"order": "parallel spins", "energy_meV_per_magnetic_atom": 0}, {"order": "spins opposed in all of the Co–Co pairs at 4.28 Å, all at 6.05 Å and half at 7.43 Å", "energy_meV_per_magnetic_atom": 7.5}, {"order": "spins opposed in none of the Co–Co pairs at 4.28 Å, none at 6.05 Å and all at 7.43 Å", "energy_meV_per_magnetic_atom": 8.9}, {"order": "spins opposed in none of the Co–Co pairs at 4.28 Å, all at 6.05 Å and half at 7.43 Å", "energy_meV_per_magnetic_atom": 16.3}]}, "structure": {"cell": {"a": 4.28, "b": 6.056, "c": 12.872}, "sites": [["V", "4g", 0, 0.2504, 0], ["V", "8l", 0, 0.2501, 0.3343], ["Mo", "2b", 0, 0.5, 0.5], ["Mo", "4i", 0, 0, 0.1674], ["Mo", "4j", 0.5, 0, 0.3379], ["Co", "2c", 0.5, 0.5, 0]], "relaxed_in": "r²SCAN", "starting_structure": "a guess, made by putting other elements into a known structure and scaling its cell"}, "ground_state": {"method": "r²SCAN", "program": "dft", "energy_above_hull_meV_per_atom": 30}, "notes_on_the_results": {"notes": ["By their coarse meshes of k-points, the list's energies can be several meV off.", "This is the lowest state found from 13 collinear starts. The list's distances and energies, per Co, are from rougher runs with fewer k-points, on the structure relaxed from parallel spins. With the two compared states relaxed and with the full k-points, the best other state lies 9.9 meV per Co higher. The list leaves out the state without moments, which lies at +39."]}}